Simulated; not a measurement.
{"formula": "Li9Al4", "space_group": "C2/m", "property": "optical response and colour of a metal", "method": {"name": "r²SCAN", "program": "dft", "known_error": "In our tests on 21 metals, its reflectance near 633 nm missed the measured one by 4 percentage points in the median, but by 19 to 28 in copper, TiN and AuAl₂, and in an earlier test by 38 in VN."}, "notes": ["The spectrum is that of independent particles, without local fields or spin–orbit coupling. The free electrons' damping isn't calculated, but taken as 0.1 eV. The transitions between bands are smeared by 0.1 eV, and their lifetimes, which would smooth peaks and dips, are left out.", "A reflectance is a flat surface's at normal incidence, and the colour is that of its mirror reflection in daylight. They and ε are means over polarisations. The film is free-standing and has that mean ε, and the sunlight is AM1.5G. The sphere is far smaller than the wavelength, and a value for a range is a mean over photon energy.", "The lowest plasmon is taken as the first energy at which ε₁ rises through zero with an ε₂ under 2, or under 5 if that zero is sharp. The strongest peak of energy loss can lie far higher. Over 8 eV ε₁ often grazes zero, so the plasmon can be many eV wide, and another zero could have counted. Its energy hasn't been tested against measurement."], "structure": {"cell": {"a": 18.767, "b": 4.47, "c": 5.378, "beta": 105.38}, "sites": [["Li", "2a", 0, 0, 0], ["Li", "4i", 0.0858, 0, 0.6411], ["Li", "4i", 0.2329, 0, 0.8414], ["Li", "4i", 0.3082, 0, 0.4754], ["Li", "4i", 0.4564, 0, 0.6737], ["Al", "4i", 0.1507, 0, 0.2141], ["Al", "4i", 0.3855, 0, 0.0642]], "relaxed_in": "r²SCAN", "starting_structure": "a measured one from the Crystallography Open Database"}, "values": {"unscreened_plasma_energy_of_free_electrons_eV": 4.18, "least_unscreened_plasma_energy_over_polarisations_eV": 3.46, "polarisation_of_plasmon_and_onset": "in the direction in which the crystal conducts best", "lowest_plasmon_eV": 11.62, "interband_onset_eV": null, "reflectance_percent": {"450 nm": 52, "550 nm": 46, "633 nm": 47, "650 nm": 48}, "permittivity_at_633_nm": {"ε1": 3.5, "ε2": 14}, "interband_ε2": {"0.5 eV": 65, "0.75 eV": 24, "1 eV": 16, "1.25 eV": 9.3, "1.5 eV": 9.0, "2 eV": 15, "3 eV": 17, "5 eV": 2.7}, "colour_CIELAB": {"L*": 74, "a*": 2, "b*": -6, "C*": 6}, "sunlight_absorbed_by_an_opaque_piece_percent": 44, "daylight_through_a_10_nm_film_percent": 27, "width_of_hyperbolic_range_eV": 0.0, "absorption_of_a_small_sphere_in_water_um2_per_um3": {"400 to 700 nm": 14, "700 to 1350 nm": 9.7}, "mean_interband_ε2_from_800_to_2500_nm": 19}, "ground_state": {"method": "r²SCAN", "program": "dft", "energy_above_hull_meV_per_atom": 0, "magnetic_order": "none"}, "notes_on_the_results": {"notes": ["The free electrons' plasma energy is 4.18 eV (4.8 along b, 4.2 perpendicular to the ab plane and 3.5 along a). The plasmon is given for light polarised in the direction in which the crystal conducts best. That polarisation's ε₁ first rises through zero at 1.47 eV, but with an ε₂ of 5.9 that is too damped to count as a plasmon. The lowest zero that is sharp, or has little loss, is the plasmon at 11.62 eV.", "Up to 8 eV, the mean ε₂ of the transitions between bands has a local peak of 18 at 2.8 eV. For light polarised in the direction in which the crystal conducts best, the ε₂ of the transitions between bands is already over 1 at 0.3 eV, the lowest energy that is looked at, so no onset is given. A clear window, in which it stays under 1 just above the plasmon, is looked for only where the plasmon lies under 5 eV.", "At 633 nm, by axis, ε is −3.6 + 13i at 49° from a, 1.2 + 9.4i at 34° from c and 13 + 21i along b. Depending on the polarisation, the reflectance runs from 39 to 52%, a contrast of 14 points by the unrounded values.", "Between 0.5 and 5 eV, a small sphere of it in water absorbs with its most prominent peak at 1.41 eV, where its cross-section for each volume is 18 μm² per μm³ and ε is −2.6 + 6.1i for the polarisation that absorbs most. By 5 eV that cross-section has risen further, to 155. The sphere's plasmon needs ε₁ near −3.5 and a small ε₂.", "From 2.31 eV to 3.19 eV, ε₁ is negative for one polarisation and positive for another, and that is the widest of several such stretches. But to count as hyperbolic it has to be larger in size than ε₂ in both, and no such range is 0.05 eV wide. Within that stretch it comes nearest at 2.76 eV, where ε is −8.4 + 21i along b and 5.3 + 13i at 23° from a."]}, "run_times": {"this_property": ["r²SCAN single point with independent-particle optics (13 atoms, 280 k-points, 65 empty bands): 1.7 min on 16 vCPUs (AMD EPYC)."]}}